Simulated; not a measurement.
{"formula": "K2CoBr2Cl4", "space_group": "C2/m", "property": "plasma frequency and Fermi velocity", "method": {"name": "r²SCAN+U+rVV10 (U = 2.3 eV on Co)", "program": "The DFT code and BoltzTraP2 26.3.1", "known_error": "In our tests on 28 metals, its plasma frequencies missed the measured ones by 13% in the median and were mostly too high, most of all in the magnets Fe and FeSn, at 1.7 and 2.6 times the measured."}, "notes": ["BoltzTraP2 interpolated the bands from 1810 irreducible k-points. The sums over the Fermi surface are at 300 K, without spin–orbit coupling. The plasma frequency is Drude's, unscreened. All electrons are taken to have one mean free path λ, which isn't calculated. Correlations that make electrons heavier are left out.", "These figures depend on the U, and this method can leave a real Mott insulator metallic.", "These are the figures of the magnetic order that is given, and can change much with that order.", "The remaining notes are on the crystal's structure and ground state.", "r²SCAN+U+rVV10 can choose the wrong magnetic order, or give one to a crystal that really has none.", "With a U, an order of the d orbitals can distort a crystal far more than it really does."], "caution": "Some of these results are doubtful; see the notes after them.", "structure": {"cell": {"a": 11.647, "b": 6.972, "c": 6.959, "beta": 126.32}, "sites": [["K", "4i", 0.2495, 0, 0.751], ["Co", "2a", 0, 0, 0], ["Br", "4i", 0.2612, 0, 0.2654], ["Cl", "8j", 0.0009, 0.2311, 0.7714]], "relaxed_in": "r²SCAN+U+rVV10 (U = 2.3 eV on Co)", "starting_structure": "a calculated one from the Alexandria database"}, "values": {"plasma_frequency_eV": 1.27, "rms_fermi_velocity_1e5_m_per_s": 2.29, "resistivity_times_mean_free_path_1e-16_ohm_m2": 77.2, "lowest_plasma_frequency_eV": 1.07, "highest_plasma_frequency_eV": 1.59, "resistivity_times_mean_free_path_along_best_axis_1e-16_ohm_m2": 52.2, "resistivity_times_mean_free_path_along_worst_axis_1e-16_ohm_m2": 103, "spin_polarisation_of_current_percent": 94}, "ground_state": {"method": "r²SCAN+U+rVV10", "program": "dft", "energy_above_hull_meV_per_atom": 144, "magnetic_order": "ferromagnetic", "kind_of_order_is_decided_in_this_method": false}, "notes_on_the_results": {"notes": ["The plasma frequency is 1.59 eV normal to the bc plane, 1.08 along c and 1.07 along b, with a root mean square of 1.27.", "The resistivity times λ is 52.2 × 10⁻¹⁶ Ω m² normal to the bc plane, 99.7 along c and 103 along b, with a harmonic mean of 77.2.", "The mean plasma frequency is 1.25 eV for the majority spin and 0.23 eV for the minority spin, which add in squares. In these sums the two spins have 0.26 and 0.04 states per eV and atom, with root-mean-square velocities of 2.43 and 1.11 × 10⁵ m/s. With one relaxation time, the current's spin polarisation is 94%, in favour of the majority spin.", "In this method it has few carriers, whose number rests on a slight overlap of the bands, so these figures are only rough.", "The remaining notes are on the crystal's structure and ground state.", "The crystal's structure is within 0.1 Å of space group I4/mmm.", "The crystal's relaxation began in space group I4/mmm with 9 atoms in the primitive cell, and didn't keep that symmetry.", "The magnetic order is undecided, since the lowest states are too close to rank with confidence.", "The gap depends on the order: in r²SCAN+U+rVV10 and on the same k-points, another state, with opposed spins and no net moment, has a gap of 0.26 eV.", "The crystal comes out as a metal with its U, which suits insulators: a U favours moments, and an order of charges or orbitals that would open a gap can be missed."]}, "run_times": {"this_property": ["r²SCAN+U+rVV10 single point with band energies, 9 runs (9 atoms, 420 k-points, spin-polarised): from 28 s (bands at 603 k-points) to 79 s (bands at 100 k-points) on 16 vCPUs, summing to 7.2 min.", "BoltzTraP2, band interpolation and Boltzmann transport, 4 runs (9 atoms, 10 bands): from 3 s (256 irreducible k-points) to 15 s (1,810 irreducible k-points) on 4 vCPUs (AMD EPYC), summing to 26 s.", "Together these used 1.9 vCPU-hours."]}}